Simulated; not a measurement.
{"formula": "Tl3CdMn2F9", "space_group": "P-3m1", "property": "magnetocrystalline anisotropy and orbital moments", "method": {"name": "r²SCAN with spin–orbit coupling, in the projected form, by second variation", "program": "dft", "known_error": "On insulators with first-row d³ or high-spin d⁵ ions in our tests, it missed the measured anisotropy by up to 0.35 meV per magnetic atom. On eight of those in the DFT code, second variation missed by up to 0.13 meV, which was half of that crystal's measured value, and gave the wrong sign for one with a tiny anisotropy. r²SCAN has no unique form for spins that can tilt. On 60 random magnets with small cells, in the DFT code but with older PAW data and coarser k-meshes, the spin–orbit part in its multicollinear form, which we trust less, differed from the projected form's by a median of 21%, and had the other sign for 6. In the projected form, second variation came within 10% of self-consistent runs for 56 of the 58 of those that had both."}, "notes": ["In the calculated order, spins are opposed in all of the Mn–Mn pairs at 4.23 Å and in none at 6.07 Å. The real crystal's pattern can be another.", "Spin–orbit coupling is added to the collinear state by second variation. In r²SCAN the spin moments within atomic spheres are Mn ±4.22 μB. This calculation leaves out the U, so its moments and gap differ from the ground state's. Without spin–orbit coupling, and on a rough k-mesh, the gap is about 2.5 eV.", "The anisotropy is for 0 K, and includes the dipolar energy.", "The remaining notes are on the crystal's structure and ground state.", "In our tests on five chlorides and bromides, the gap in r²SCAN with a U was up to 1.5 eV too narrow. We have tested no fluoride, whose gap may be several eV too narrow.", "With spin–orbit coupling a gap in r²SCAN+U is usually too narrow, so it needn't be nearer the real one than the gap without.", "r²SCAN+U can choose the wrong magnetic order, or give one to a crystal that really has none."], "caution": "Some of these results are doubtful; see the notes after them.", "values": {"anisotropy_constant_MJ_per_m3": -0.026, "anisotropy_energy_meV_per_magnetic_atom": -0.019, "easy_plane_at_right_angles_to": "c", "direction_is_clear_of_the_known_error": false}, "structure": {"cell": {"a": 6.072, "c": 7.444}, "sites": [["Tl", "1a", 0, 0, 0], ["Tl", "2d", "1/3", "2/3", 0.3347], ["Cd", "1b", 0, 0, 0.5], ["Mn", "2d", "1/3", "2/3", 0.8407], ["F", "3e", 0.5, 0, 0], ["F", "6i", 0.1713, 0.8287, 0.674]], "relaxed_in": "r²SCAN+U (U = 1.7 eV on Mn)", "starting_structure": "a calculated one from the Alexandria database"}, "ground_state": {"method": "r²SCAN+U", "program": "dft", "energy_above_hull_meV_per_atom": 0, "magnetic_order": "antiferromagnetic"}, "notes_on_the_results": {"notes": ["The spins come out lying in the plane at right angles to c. Along c they cost 0.0192 meV per magnetic atom more, so K = −0.0258 MJ/m³. K is less than semilocal functionals usually miss by in an insulator, so which direction is easier isn't settled.", "In meV per magnetic atom, the energy along a less that along c is made of −0.0016 from spin–orbit coupling in second variation and −0.0175 from the dipolar fields between the atoms (without a sample's shape). Half the change in each element's spin–orbit energy is Tl −0.0006, Cd −0.0002, Mn −0.0011, F +0.0002. That splits what two elements cause together equally between them, and would add up to the first part if second order were exact.", "Orbital moments projected on orthogonalised (Löwdin) atomic orbitals are all under 0.002 μB.", "The dipolar part is summed over the spin density of the run without spin–orbit coupling. It leaves out each atom's field on itself, taking an atom to be all the points that lie nearest to it. With touching spheres as the atoms, it would be −0.0171 meV per magnetic atom, in place of −0.0175.", "In its projected form, r²SCAN sees the spin density only along the direction that is being tested, so a tilt of the spins away from that direction has no exchange field.", "The finest k-mesh has 288 points, with a smearing of 0.05 eV. The directions are compared by their free energies at that smearing. The PAW data and the cutoff, of 627 eV, are the defaults of the DFT code.", "The remaining notes are on the crystal's structure and ground state.", "In rougher runs, whose k-points may differ, another magnetic order lies only 1.5 meV per Mn above the one that is given, and has a gap in r²SCAN+U that is about 0.4 eV narrower."]}, "run_times": {"this_property": ["r²SCAN single point (15 atoms, 36 k-points, spin-polarised): 31 s on 4 vCPUs (Intel Xeon).", "NumPy and SciPy, dipolar sum over the spin density: 21 s on 4 vCPUs (Intel Xeon).", "r²SCAN single point with force-theorem magnetic anisotropy, continued from the converged state, 2 runs (15 atoms, 36 k-points, spin-polarised): 62 s and 3.8 min (288-point k-mesh for the non-self-consistent bands) on 4 vCPUs (Intel Xeon).", "Together these used 23 vCPU-minutes."]}}